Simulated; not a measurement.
{"formula": "TlZnCrF6", "space_group": "P312", "property": "band gap", "method": {"name": "HSE06, without phonons or spin–orbit coupling, but for the values that name the coupling", "program": "dft", "known_error": "In our tests on 44 magnetic insulators of 3d metals, HSE06 missed the measured gap, mostly an edge of absorption, by 0.7 eV on average, and was usually too wide."}, "notes": ["The least direct gap is taken within one spin.", "HSE06's band edges were sought on its k-mesh, at points where the ground state's bands lie at or near their edges, and where its own levels pointed to a narrower gap. So a place that symmetry doesn't fix is usually taken from those bands, and is only rough.", "Excitations within a partly filled d shell can absorb light far below this gap.", "That is with the moments along c, and is only an estimate, since a magnet's band edges may be other states in the two methods.", "Coordinates of k are in the reciprocal axes of the conventional cell.", "The remaining notes are on the crystal's structure and ground state.", "r²SCAN+U can choose the wrong magnetic order, or give one to a crystal that really has none."], "caution": "The crystal's structure or ground state is in some doubt; see the notes after the results.", "structure": {"cell": {"a": 5.283, "c": 6.056}, "sites": [["Tl", "1a", 0, 0, 0], ["Zn", "1d", "1/3", "2/3", 0.5], ["Cr", "1f", "2/3", "1/3", 0.5], ["F", "6l", 0.3824, 0.0167, 0.3232]], "relaxed_in": "r²SCAN+U (U = 1 eV on Cr)", "starting_structure": "a calculated one from the Alexandria database"}, "values": {"band_gap_eV": 5.12, "gap_type": "indirect", "valence_top_at": "near k = (0.67, −0.33, 0.21)", "conduction_bottom_at": "near k = (0.33, 0.33, 0.33)", "least_direct_gap_eV": 5.36, "least_direct_gap_at": "near k = (0.66, −0.33, 0.46)", "band_gap_with_spin_orbit_eV": 5.12, "sizes_of_the_largest_moments_within_atomic_spheres_μB": {"Cr": 2.44}}, "ground_state": {"method": "r²SCAN+U", "program": "dft", "energy_above_hull_meV_per_atom": 20, "band_gap_eV": 3.69, "band_gap_with_spin_orbit_eV": 3.69, "magnetic_order": "ferromagnetic", "kind_of_order_is_decided_in_this_method": false}, "notes_on_the_results": {"notes": ["Both edges belong to the majority spin.", "Spin–orbit coupling doesn't change the gap in r²SCAN+U on this structure, and so is taken not to change HSE06's.", "The remaining notes are on the crystal's structure and ground state.", "The magnetic order is undecided, since the lowest states are too close to rank with confidence.", "The gap depends on the order: in r²SCAN+U and on the same k-points, another state, with opposed spins and no net moment, has a gap that is 0.27 eV wider."]}, "run_times": {"this_property": ["HSE06 single point with band energies (9 atoms, 48 k-points, bands at 5 k-points, spin-polarised): 59 s on 16 vCPUs (Intel Xeon)."]}}